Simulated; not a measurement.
{"formula": "Na3MgMn2O6", "space_group": "P1", "property": "altermagnetism and spin splitting", "method": {"name": "r²SCAN+U (U = 1.7 eV on Mn)", "program": "dft", "known_error": "Its classing of a given order agreed with a second analysis for all 137 antiferromagnets in our tests, so it is as sure as the calculated order and structure."}, "notes": ["These values belong to the calculated collinear order, which may well not be the real one, and another order would have others.", "The remaining notes are on the crystal's structure and ground state.", "In our tests on oxides, the gap in r²SCAN with a U missed measured ones by 0.5 eV on average, and was about as often too wide as too narrow.", "r²SCAN+U can choose the wrong magnetic order, or give one to a crystal that really has none."], "values": {"is_altermagnet": false, "largest_spin_moment_within_a_sphere_μB": 3.37}, "structure": {"cell": {"a": 5.139, "b": 5.145, "c": 5.557, "alpha": 72.52, "beta": 80.84, "gamma": 61.85}, "sites": [["Na", "1a", 0, 0, 0], ["Na", "1a", 0.3287, 0.3361, -0.0006], ["Na", "1a", 0.6676, 0.6698, 0.992], ["Mg", "1a", 0.9978, 0.5015, 0.4976], ["Mn", "1a", 0.3354, 0.8394, 0.4971], ["Mn", "1a", 0.669, 0.1745, 0.4967], ["O", "1a", 0.3526, 0.0903, 0.6939], ["O", "1a", 0.3565, 0.5578, 0.3074], ["O", "1a", 0.6513, 0.9216, 0.3022], ["O", "1a", 0.6746, 0.4008, 0.7063], ["O", "1a", 0.9681, 0.2506, 0.2865], ["O", "1a", 0.9918, 0.7971, 0.6859]], "relaxed_in": "r²SCAN+U (U = 1.7 eV on Mn)", "starting_structure": "a guess, made by putting other elements into another crystal's structure, and relaxing or resizing it with learned potentials"}, "ground_state": {"method": "r²SCAN+U", "program": "dft", "energy_above_hull_meV_per_atom": 0, "magnetic_order": "antiferromagnetic"}, "notes_on_the_results": {"notes": ["In the calculated order, spins are opposed in all of the Mn1–Mn2 pairs at 2.95 Å and in none at 3.02 Å. An element's sites are numbered as they come in the structure. The real crystal's pattern can be another.", "It isn't an altermagnet, since a translation takes one spin's atoms to the other's, which makes the two spins' bands the same at every k-point. None of the orders that were searched is one."]}}